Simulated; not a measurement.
{"material": "rutile TiO₂, as a (111) film strained 50% of the way to the lattice of RhO₂", "wanted": "its permittivity, soft modes and gap, as a capacitor's dielectric", "series": ["rutile TiO₂, as a (hkl) film strained 50% of the way to the lattice of RhO₂: the film's plane changes", "rutile TiO₂, as a (111) film strained 50% of the way to the lattice of an electrode: the electrode changes", "rutile TiO₂, as a (111) film strained towards the lattice of RhO₂: the share of the misfit changes"], "method": "Plane-wave PAW DFT in VASP 6.6.1 (a patched build, r10), at 0 K and without spin, in a neutral periodic cell, Ti₈O₁₆. It has a cutoff of 600 eV, mostly the GW potentials, a correction for Pulay stress, and 16 k-points, moved a quarter of a step off Γ. The learned potential PET-MAD searched for distortions from 33 shaken starts, and PBEsol relaxed its lowest minimum. Each functional relaxed the atoms and the lattice itself, and went on downhill wherever a vibration at Γ was unstable, alone or with a strain, whose stiffness was taken from the learned potential. So only distortions with this cell's period were tried. The film is a bulk cell with no surfaces, which can stretch and shear out of its plane. Its strain is counted from the stress-free cell's lattice in the same functional, made tetragonal at its own volume, and is positive in tension. The electrode gives only its lattice, which is relaxed in that functional without spin. The misfit is between the two crystals' lattices, each averaged to its ideal phase's symmetry. Force constants are by central differences: along all 69 directions in PBEsol, and along the soft and polar ones (13 in r²SCAN+rVV10 and 17 in the LDA) in the others, with PBEsol's between the rest. Optical permittivities and Born charges are by perturbation theory, which VASP doesn't have for meta-GGAs. So each permittivity that is labelled r²SCAN+rVV10 has that functional's structure and forces, but PBEsol's optical part and Born charges on that structure. For fields of 1 MV/cm, the atoms are relaxed at fixed strain under the field's forces on their zero-field Born charges, with the symmetry that the field leaves. Gaps are on a finer mesh through Γ. A hybrid's is for the r²SCAN+rVV10 structure, as PBEsol's gap there plus the hybrid's change from it on a coarse mesh. The dielectric-dependent hybrid is PBE0 with its share of exact exchange set to 1 over PBEsol's mean optical permittivity there.", "definitions": "Permittivities are relative and at fixed strain, for one domain with classical ions at 0 K, and have no part from moving walls, hopping defects or carriers. a, b and c are the conventional axes of the ideal rutile structure, as this cell deforms them. Where it shears them, values along a, b and c are along the three perpendicular directions that lie nearest to them. A mean is a third of the trace. A numerical range is for every force constant being 0.1 eV/Å² stiffer or softer, and a permittivity is given as over a value where a direction that carries a dipole is too flat to resolve. The permittivity between two fields is the change in electric displacement over the change in field, each applied to the relaxed cell. An axis's soft mode is the lowest transverse vibration that gives at least a tenth of the ions' permittivity along it, or else the one that gives most. Where several give about a tenth, a slight change in the forces can change which that is. Even with no strain, a film's plane can split equal vibrations, and so their share. A negative frequency is an imaginary one. A polar distortion is one that allows a polarisation which the ions on their ideal sites wouldn't, and may be only a dopant's off-centring. Shifts are from the nearest ideal sites, less the anions' mean shift. Their polarisation has no part from the electrons, and includes that of the atoms that move around a dopant or vacancy, which isn't ferroelectricity. Space groups hold within 0.012 Å, and coordinations are Hoppe's effective ones. A cell's framework is the bonds of the cations on Ti's sites, up to 1.3 times each one's mean length. The cell counts as its phase while it keeps most of the ideal framework's bonds, gains few others, and keeps roughly its shape, so it may be tilted, distorted, or rebuilt around a dopant.", "known_errors": ["Against measurements, where the first method is judged by marks that were set beforehand. In these checks alone, a cell with any polar distortion counts as having a 1/ε of 0, since none of the measured crystals is ferroelectric.", "1/ε of rutile, anatase, SnO₂ and GeO₂ at room temperature, in r²SCAN+rVV10, PBEsol and the LDA: 7 values are off by a mean 27%, 31% and 21%, or with signs −23%, −31% and −19% (mark 20%). That misses.", "1/ε of rutile, titanates and BaZrO₃ under 50 K, in r²SCAN+rVV10, PBEsol and the LDA: 6 values are off by a mean 32%, 49% and 31%, or with signs −27%, −49% and −2.7% (mark 20%). That misses.", "1/ε between undoped oxides or their axes, in r²SCAN+rVV10, PBEsol and the LDA: 20 changes are off by 23%, 24% and 26% of their mean size (mark 50%); the sign is right in 20, 20 and 20 of 20 (mark 80%). That passes. Scored again afterwards, with each polar cell's own permittivity: 20 changes are off by 24%, 26% and 26% of their mean size; the sign is right in 20, 19 and 20 of 20.", "Anatase's soft mode under strain, with no measurement on strained rutile, in r²SCAN+rVV10, PBEsol and the LDA: 3 changes are off by 113%, 121% and 62% of their mean size (mark 50%); the sign is right in 3, 3 and 3 of 3 (mark 100%). That misses.", "SrTiO₃'s permittivity between ±1 MV/cm at room temperature, from a fit that is probably extrapolated, and which of two directions in rutile a field lowers more, in r²SCAN+rVV10, PBEsol and the LDA: 1 value is off by 39%, 54% and 17%, or with signs 39%, 54% and 17% (mark 30%); the sign is right in 1, 1 and 1 of 1 (mark 100%). That misses.", "Undoped oxides' soft modes at room temperature, in r²SCAN+rVV10, PBEsol and the LDA: 11 values are off by a mean 17%, 27% and 15%, or with signs −14%, −27% and −9% (mark 15%). That misses.", "Lattice constants from rutile to RuO₂, IrO₂ and SnO₂, in r²SCAN+rVV10, PBEsol and the LDA: 6 changes are off by 10%, 17% and 16% of their mean size (mark 20%); the sign is right in 6, 6 and 6 of 6 (mark 100%). That passes.", "Undoped oxides' lattice constants at room temperature, in r²SCAN+rVV10, PBEsol and the LDA: 12 values are off by a mean 0.2%, 0.3% and 1.2%, or with signs −0.2%, −0.3% and −1.2% (mark 0.5%). That passes.", "Undoped oxides' optical permittivity, which for the first method is PBEsol's on its structure, in r²SCAN+rVV10, PBEsol and the LDA: 7 values are off by a mean 15%, 16% and 15%, or with signs 15%, 16% and 15% (mark 10%). That misses.", "Undoped oxides' gaps, mostly optical ones, in HSE06, the dielectric-dependent hybrid, r²SCAN+rVV10, PBEsol and the LDA: 18 values are off by a mean 8%, 6%, 29%, 42% and 40%, or with signs −2.6%, 3.0%, −29%, −42% and −40% (mark 10%); 11 changes are off by 38%, 20%, 38%, 48% and 43% of their mean size (mark 50%); the sign is right in 10, 11, 10, 9 and 10 of 11 (mark 80%). That passes.", "Undoped rutile TiO₂ is much too soft here. Its permittivity in r²SCAN+rVV10 is about 270 along a and 440 along c, against a measured 90 and 167 at room temperature, and 115 and 251 at 4 K (Samara and Peercy). So it probably turns polar too readily with strain or dopants. In PBEsol even the stress-free crystal distorts, by its vibration at (½, ½, ¼), which the real one doesn't.", "A ferroelectric cell's permittivity is that of one frozen domain. So a dopant or strain that makes it more polar can lower it here, and yet raise it at room temperature, by bringing the Curie point nearer. No such permittivity has a check against measurements.", "A finer k-mesh moved a soft mode's force constant by up to 0.1 eV/Å² in rutile, anatase and SrTiO₃, which is about 3% of a permittivity of 100, and 30% of one of 1,000. Equivalent axes can differ by as much. Four cases were repeated whole on finer meshes, which moved their gaps by under 1%.", "In the first 63 repeats in Quantum ESPRESSO, with other potentials, PBEsol's 1/ε differed by a median 3%. Soft crystals differed more: KTaO₃'s permittivity was about 330 here and 2,500 there, and BaO's 109 and 75.", "The learned potential slightly favours polar forms. Of the first 135 cells that were searched again from another seed, two ended lower, by 1 and 4 meV per formula unit. "], "doubts": ["Some of these results are doubtful; see the notes after them."], "static_permittivity_normal_to_the_film": {"r²SCAN+rVV10": 303, "PBEsol": 388, "LDA": 325}, "static_permittivity_along_a_b_c": {"r²SCAN+rVV10": [195, 195, 366], "PBEsol": [176, 176, 540], "LDA": [220, 220, 365]}, "mean_static_permittivity": {"r²SCAN+rVV10": 252, "PBEsol": 298, "LDA": 268}, "principal_static_permittivities": {"r²SCAN+rVV10": [126, 261, 369], "PBEsol": [138, 213, 540], "LDA": [109, 318, 377]}, "optical_permittivity_along_a_b_c": {"PBEsol on the r²SCAN+rVV10 structure": [7.39, 7.39, 8.75], "PBEsol": [7.27, 7.27, 8.68], "LDA": [7.5, 7.5, 8.81]}, "normal to the film": {"static_permittivity's_numerical_range": {"r²SCAN+rVV10": [281, 330], "PBEsol": [343, 459], "LDA": [301, 355]}, "permittivity_between_fields_of_±1_MV_per_cm": {"r²SCAN+rVV10": 277, "PBEsol": 349, "LDA": 244}, "polarisation_gained_in_each_field_uC_per_cm2": {"r²SCAN+rVV10": [24.47, 24.47], "PBEsol": [30.85, 30.85], "LDA": [21.49, 21.49]}, "energy_stored_in_each_field_J_per_cm3": {"r²SCAN+rVV10": [10.26, 10.26], "PBEsol": [12.9, 12.9], "LDA": [8.94, 8.94]}}, "soft_mode_along_a_b_c_per_cm": {"r²SCAN+rVV10": [86, 86, 76], "PBEsol": [86, 86, 64], "LDA": [100, 100, 76]}, "its_share_of_the_ions'_permittivity": {"r²SCAN+rVV10": [0.21, 0.21, 0.45], "PBEsol": [0.27, 0.27, 0.6], "LDA": [0.69, 0.69, 0.51]}, "the_cell's_lowest_and_highest_optical_vibration_per_cm": {"PBEsol": [21, 809]}, "gap_eV": {"r²SCAN+rVV10": 2.22, "PBEsol": 1.88, "LDA": 1.84, "HSE06": 3.42, "dielectric-dependent hybrid": 3.02}, "dielectric-dependent_hybrid's_share_of_exact_exchange": 0.127, "space_group": {"r²SCAN+rVV10": "C2/m", "PBEsol": "Imma", "LDA": "C2/m"}, "a_b_c_A": {"r²SCAN+rVV10": [4.558, 4.558, 2.965], "PBEsol": [4.565, 4.565, 2.954], "LDA": [4.52, 4.52, 2.935]}, "angles_deg": {"r²SCAN+rVV10": [90.1, 90.1, 89.3], "PBEsol": [90.0, 90.0, 89.1], "LDA": [90.1, 90.1, 89.2]}, "volume_per_formula_unit_A3": {"r²SCAN+rVV10": 30.79, "PBEsol": 30.77, "LDA": 29.98}, "mean_polar_shift_of_Ti_along_a_b_c_A": {"r²SCAN+rVV10": [0.0, 0.0, 0.0], "PBEsol": [0.0, 0.0, 0.0], "LDA": [0.0, 0.0, 0.0]}, "saddles_that_it_left": {"PBEsol": ["Cm, with a vibration of 45i per cm, for a gain of 0.83 meV per formula unit"]}, "as_a_film": {"normal_along_a_b_c": [0.48, 0.48, 0.74], "electrode's_a_c_A": {"r²SCAN+rVV10": [4.472, 3.085], "PBEsol": [4.467, 3.08], "LDA": [4.428, 3.061]}, "strain_of_a_c_that_sets_the_plane_percent": {"r²SCAN+rVV10": [-1.22, 2.28], "PBEsol": [-1.37, 2.39], "LDA": [-1.35, 2.43]}, "mean_stress_in_the_plane_GPa": {"r²SCAN+rVV10": -2.3, "PBEsol": -2.4, "LDA": -2.6}, "energy_over_the_stress-free_cell_meV_per_formula_unit": {"r²SCAN+rVV10": 6.3, "PBEsol": 6.6, "LDA": 7.8}}, "what_explains_them_in_r²SCAN+rVV10": {"by_element": {"Ti": {"mean_bond_A": 1.949, "shortest_bond_A": 1.907, "coordination": 6.0, "largest_shift_A": 0.08, "mean_PBEsol_born_charge_along_a_b_c_e": [6.29, 6.29, 7.57]}, "O": {"largest_shift_A": 0.01, "mean_PBEsol_born_charge_along_a_b_c_e": [-3.15, -3.15, -3.78]}}, "framework's_bonds": {"ideal": 48, "lost": 0, "new": 0}, "valence_edge": {"over_the_mean_potential_at_the_oxygen_cores_eV": 122.81, "elements'_shares": {"O": 0.98}}, "conduction_edge": {"over_the_mean_potential_at_the_oxygen_cores_eV": 125.03, "elements'_shares": {"Ti": 0.97}}}, "changes": {"from": "rutile TiO₂, as a (111) film at 0% biaxial strain", "1000 over the static permittivity normal to the film": {"r²SCAN+rVV10": 0.5, "PBEsol": 0.9, "LDA": -0.6, "methods_agree_on_the_sign": "no"}, "1000 over the mean static permittivity": {"r²SCAN+rVV10": 0.9, "PBEsol": 1.3, "LDA": -0.4, "methods_agree_on_the_sign": "no"}, "the permittivity between fields of ±1 MV/cm normal to the film": {"r²SCAN+rVV10": 23.0, "PBEsol": 14.0, "LDA": 24.0, "methods_agree_on_the_sign": "yes"}, "the gap, in eV": {"r²SCAN+rVV10": 0.01, "PBEsol": 0.01, "LDA": 0.0, "HSE06": 0.02, "dielectric-dependent hybrid": 0.02, "methods_agree_on_the_sign": "too close to tell"}}, "r²SCAN+rVV10_structure": {"cell_A": [[4.586, 4.586, -0.106], [4.528, -4.528, 0.0], [-4.616, -0.088, -5.876]], "fractional_positions": {"Ti": "0.3750 0.8750 0.7500; 0.1129 0.6250 0.2500; 0.8750 0.3750 0.7500; 0.2584 0.2500 0.5000; 0.6371 0.1250 0.2500; 0.0084 0.0000 0.0000; 0.7416 0.7500 0.5000; 0.4916 0.5000 0.0000", "O": "0.3750 0.1793 0.7500; 0.3750 0.5707 0.7500; 0.0538 0.7504 0.5008; 0.4450 0.7498 0.4997; 0.1252 0.3207 0.2500; 0.1252 0.9293 0.2500; 0.1951 0.4999 0.9999; 0.8750 0.0707 0.7500; 0.8750 0.6793 0.7500; 0.5549 0.2501 0.5001; 0.9467 0.2501 0.5002; 0.6248 0.4293 0.2500; 0.3050 0.0002 0.0003; 0.6962 0.9996 0.9992; 0.6248 0.8207 0.2500; 0.8033 0.4999 0.9998"}}, "notes_on_the_results": {"doubts": ["In r²SCAN+rVV10 and the LDA a vibration is so flat that the space group, and the directions of any tilts or polarisation, aren't settled."]}, "run_times": ["a search with the learned potential PET-MAD, 3 runs (12 to 24 atoms): 54 to 98 s each on 16 vCPUs (AMD EPYC).", "PBEsol relaxation in VASP, 8 runs (12 to 24 atoms): 294 to 986 s each on 16 vCPUs (AMD EPYC, Intel Xeon).", "PBEsol forces on displaced atoms in VASP, 15 runs (24 atoms): 478 to 1,325 s each on 16 vCPUs (AMD EPYC, Intel Xeon).", "r²SCAN+rVV10 relaxation in VASP, 4 runs (12 to 24 atoms): 956 to 1,550 s each on 16 vCPUs (AMD EPYC, Intel Xeon).", "PBEsol permittivity and Born charges by perturbation theory in VASP, 3 runs (24 atoms): 1,079 to 1,437 s each on 16 vCPUs (AMD EPYC, Intel Xeon).", "r²SCAN+rVV10 forces on displaced atoms in VASP, 7 runs (24 atoms): 538 to 863 s each on 16 vCPUs (AMD EPYC, Intel Xeon).", "r²SCAN+rVV10 relaxation under constant forces in VASP, 4 runs (24 atoms): 875 to 1,531 s each on 16 vCPUs (AMD EPYC, Intel Xeon).", "r²SCAN+rVV10 levels on a fine mesh in VASP (24 atoms): 679 s on 16 vCPUs (AMD EPYC).", "PBEsol relaxation under constant forces in VASP (24 atoms): 727 s on 16 vCPUs (Intel Xeon).", "PBEsol levels on a fine mesh in VASP, 3 runs (24 atoms): 222 to 295 s each on 16 vCPUs (AMD EPYC).", "LDA relaxation in VASP, 3 runs (12 to 24 atoms): 710 to 1,297 s each on 16 vCPUs (AMD EPYC).", "LDA forces on displaced atoms in VASP, 4 runs (24 atoms): 286 to 1,080 s each on 16 vCPUs (AMD EPYC, Intel Xeon).", "LDA permittivity and Born charges by perturbation theory in VASP (24 atoms): 768 s on 16 vCPUs (Intel Xeon).", "LDA relaxation under constant forces in VASP (24 atoms): 455 s on 16 vCPUs (Intel Xeon).", "LDA levels on a fine mesh in VASP (24 atoms): 213 s on 16 vCPUs (AMD EPYC).", "HSE06 single point in VASP, 2 runs (24 atoms): 616 to 667 s each on 32 vCPUs (AMD EPYC).", "dielectric-dependent hybrid single point in VASP (24 atoms): 426 s on 32 vCPUs (AMD EPYC)."]}